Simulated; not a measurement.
{"formula": "FeMoO4", "space_group": "C2/m", "property": "surface energy and band edges", "of": {"face": "(1 1 0)", "termination": "O, with O at 0.21 Å and Fe2O4 at 0.61 Å beneath it as cut"}, "method": {"name": "r²SCAN+U (U = 2.5 eV on Fe and 2.7 eV on Mo) on a slab", "program": "dft"}, "notes": ["The cut breaks 8.2 Fe–O (2.15 to 2.21 Å) bonds per nm², for the two new faces together.", "In the slab, the orbitals that have a U started from the crystal's own filling. The free atoms were slightly shaken. The outer ions' other fillings weren't searched, and one may lie lower.", "The slab is bare and stoichiometric. A learned potential (PET-OMat) chose its cut and starting positions, from which r²SCAN+U relaxed it.", "The remaining notes are on the crystal's structure and ground state.", "In our tests on oxides, the gap in r²SCAN with a U missed measured ones by 0.5 eV on average, and was about as often too wide as too narrow.", "r²SCAN+U can choose the wrong magnetic order, or give one to a crystal that really has none."], "caution": "Some of these results are doubtful; see the notes after them.", "structure": {"cell": {"a": 10.35, "b": 9.374, "c": 7.111, "beta": 106.38}, "sites": [["Fe", "4g", 0, 0.1822, 0], ["Fe", "4i", 0.2042, 0, 0.3569], ["Mo", "4h", 0, 0.2483, 0.5], ["Mo", "4i", 0.2669, 0, 0.8995], ["O", "4i", 0.1406, 0, 0.0371], ["O", "4i", 0.1934, 0, 0.6436], ["O", "8j", 0.0428, 0.153, 0.3041], ["O", "8j", 0.1365, 0.3461, 0.0367], ["O", "8j", 0.139, 0.3549, 0.6068]], "relaxed_in": "r²SCAN+U (U = 2.5 eV on Fe and 2.7 eV on Mo)", "starting_structure": "a calculated one from the Materials Project", "slab": {"atoms": 96, "thickness_A": 13.6, "surface_cell": {"a": 8.86, "b": 10.96, "gamma": 88.9}}}, "values": {"surface_energy_J_per_m2": null, "ionisation_energy_eV": null, "electron_affinity_eV": null}, "ground_state": {"method": "r²SCAN+U", "program": "dft", "energy_above_hull_meV_per_atom": 19, "magnetic_order": "antiferromagnetic"}, "notes_on_the_results": {"notes": ["The slab, or the cell that it's set against, may not have kept the crystal's state of spins and orbitals. So its figures are unreliable, and none is given as a value.", "The remaining notes are on the crystal's structure and ground state.", "Another structure of this formula, one built by analogy with a form of MnMoO₄, in space group P2/c, lies 11 meV per atom below the crystal."], "on_the_method": {"known_error": "None applies, since it gives no value."}}, "run_times": {"this_property": ["The learned potential PET-OMat, first guess at the structure, which DFT may not use (48 atoms): 15 s on 4 vCPUs (AMD EPYC).", "The learned potential PET-OMat, screening and relaxations of candidate slabs, 5 runs: from 7 s (at most 96 atoms) to 14 min (at most 200 atoms, 6 faces) on 16 vCPUs (AMD EPYC), summing to 36 min.", "r²SCAN+U relaxation in a fixed cell, 8 runs (spin-polarised): from 4.2 min (48 atoms, 24 k-points, 9 steps) to 28 min (144 atoms, 4 k-points, cell with vacuum, 12 steps) on 16 vCPUs (AMD EPYC), summing to 95 min.", "r²SCAN+U single point, 9 runs (spin-polarised): from 28 s (48 atoms, 24 k-points) to 8.2 min (144 atoms, 6 k-points, cell with vacuum) on 16 vCPUs (AMD EPYC), summing to 24 min.", "r²SCAN+U single point with band energies, 2 runs (spin-polarised): 21 s (48 atoms, 16 k-points, bands at 1 k-point) and 10 min (144 atoms, 6 k-points, bands at 14 k-points, cell with vacuum) on 16 vCPUs (AMD EPYC).", "HSE06 single point with band energies, 2 runs (48 atoms, 16 k-points, bands at 2 k-points, spin-polarised): 2.0 to 2.2 min each on 32 vCPUs (AMD EPYC).", "PBEsol+U single point (48 atoms, 6 k-points, spin-polarised): 23 s on 4 vCPUs (AMD EPYC).", "PBEsol+U single point (48 atoms, 6 k-points, spin-polarised): 12 s on 16 vCPUs (AMD EPYC).", "PBEsol+U search for the lowest filling of the orbitals (48 atoms, 6 k-points, spin-polarised, light settings): 97 s on one H100 GPU.", "Together these used 47 vCPU-hours and 97 s of an H100.", "These runs were for 4 cuts of its faces together."]}}